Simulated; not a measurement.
{"material": "amorphous SiO₂/largely crystalline HfO₂ with an oxide layer of 75% Sc and 25% Nb", "family": "dipole layers between amorphous silica and largely crystalline hafnia", "design": {"dopant": "Sc", "codopant": "Nb", "share": 25}, "added_cations_1e14_per_cm2": {"Nb": 1.81, "Sc": 5.44}, "method": "Learned potentials made this structure. NEP89 quenched the two films, and PET-MAD relaxed them, and then, with every mass set to 25 u, melted the middle of the stack at 5000 K, held it at 3200 K for 4.5 ps, cooled it to 1400 K in 9 ps and then to 100 K, and relaxed it. r²SCAN at 500 eV (PAW, Γ point, dipole correction) then relaxed it for up to 12 steps, towards 0.12 eV/Å. Atoms tagged 0 stayed where the potentials put them, and those tagged 2 moved as one body. The undoped stacks' and crystalline oxides' values were calculated beforehand in the DFT code, with the same PAW files. A threshold shift is the vacuum step of a blank, which is the same stack with a layer of HfO₂, less this stack's.", "check_against_measurements": "This method missed its check: for six elements, differences between mean shifts were 0.32 V off, where 0.25 was allowed and predicting no change gives 0.44. That supports a large change's direction, and not its size. The other quantities are unchecked. No measured shift was compared for Nb. Measured with Sc alone, in other stacks: −0.05 V for a whole film of its oxide, with fixed charge taken out (Adachi et al., ECS Transactions 11(4), 157, 2007).", "limits": "There is no silicon channel, gate metal or fixed charge, and the layer was put at the interface by hand. The potentials have no explicit long-range electrostatics. PET-MAD's energies favour large dipoles more than r²SCAN's do, so it probably exaggerates differences between layers. The slab's free faces can set its gap. The melt's height is fixed by an assumed volume for each oxide, which the added thickness mostly repeats.", "note": "This is one small glass. Its step scatters from glass to glass by 0.6 to 1.2 V, depending on the layer, so only the mean of many is a prediction. A state's shares are as the DFT code divides it among the atoms, and another division would give other shares.", "zero_of_the_shifts": "The blank only adds HfO₂ to HfO₂, which should shift nothing, yet its vacuum step lies 0.26 ± 0.05 V from that of the stack with no layer, for an unknown cause. So the zero of these shifts is unsure by about that much, and those from the blank were mostly more negative than the measured ones. This layer's mean shift is negative from the blank and positive from the stack with no layer, so the calculation doesn't show which way it moves a threshold.", "threshold_shift_of_all_cells_V": {"mean": -0.209, "standard_error": 0.058, "cells": 128, "mean_from_the_stack_with_no_layer": 0.055}, "r2SCAN": {"vacuum_step_hafnia_less_silica_eV": -2.147, "slab_gap_eV": 3.493, "highest_filled_state_shares": {"O": 0.93, "Si": 0.03, "Hf": 0.01, "Nb": 0.0, "Sc": 0.03}, "lowest_empty_state_shares": {"O": 0.31, "Si": 0.0, "Hf": 0.04, "Nb": 0.55, "Sc": 0.09}, "threshold_shift_V": 0.555, "largest_force_left_eV_per_angstrom": 0.094, "dopants": {"Nb": {"effective_coordination_number": 5.06, "oxygen_bond_angstrom": 1.953, "share_of_its_oxygens_on_Si": 0.22, "share_of_its_oxygens_on_Hf": 0.33}, "Sc": {"effective_coordination_number": 4.3, "oxygen_bond_angstrom": 2.027, "share_of_its_oxygens_on_Si": 0.35, "share_of_its_oxygens_on_Hf": 0.46}}, "Si_O_Si_bridges": 42, "oxygens_on_one_Si": 12, "O_O_bonds": 0}, "structure_from_the_learned_potentials": {"cell_angstrom": [10.5, 10.5, 29.0], "elements": "O O O Si O O Si O O Si Si Si O O Si Si O Si O Si O Si Si Si O O Si O Si O O O Si Si O O Si O O Si O O Si O O O O O O O O O O Si O Si Si O O Si O O O O O O O O Si O O O O O O O Hf Hf Hf Hf Hf Hf O Hf O Hf O O O O Hf O Hf O O O Hf O O Hf O O O O O O Hf Hf O O O O Hf Hf O O O O O O O O O O Hf O O O O O Hf Hf Hf Hf O Hf O Hf O O O O O Hf O O Nb O O Sc Sc O O Sc O O Sc Sc O O O Sc Nb O O O", "tags": "1001000010000011101111011111001000101000010000101111001100011000011101012112222121111112122211222211221111112121212121112122212122112222121212211111111111111111111111", "positions_angstrom": [[6.71, 0.451, 13.706], [1.394, 6.51, 7.544], [8.62, 4.161, 5.287], [0.68, 7.452, 11.443], [8.257, 10.079, 8.826], [5.277, 7.773, 5.759], [3.845, 8.242, 6.326], [9.301, 0.424, 6.725], [4.976, 8.617, 10.029], [4.896, 7.31, 9.037], [1.675, 0.043, 8.912], [8.517, 4.153, 8.415], [9.757, 8.275, 7.458], [2.667, 0.768, 7.875], [8.116, 10.103, 10.438], [7.129, 3.521, 10.71], [6.656, 1.93, 19.52], [6.628, 7.547, 6.612], [4.496, 6.052, 9.941], [3.27, 1.204, 11.191], [4.011, 2.091, 10.061], [7.121, 7.837, 12.102], [4.367, 3.67, 6.33], [5.174, 5.594, 11.376], [8.07, 8.543, 10.999], [9.689, 7.27, 15.035], [9.199, 6.612, 13.64], [2.121, 7.03, 12.113], [2.022, 5.938, 6.162], [6.277, 7.185, 8.179], [5.702, 4.105, 11.23], [3.202, 4.806, 6.195], [3.911, 0.792, 6.865], [8.727, 9.536, 7.376], [6.569, 2.518, 9.54], [3.847, 7.892, 7.93], [0.031, 0.257, 15.131], [3.892, 2.138, 5.907], [4.679, 3.568, 7.919], [0.535, 7.675, 8.265], [0.061, 2.708, 6.456], [5.832, 8.745, 12.465], [7.195, 4.681, 5.957], [7.486, 8.92, 6.545], [1.434, 8.998, 8.508], [0.747, 5.16, 5.445], [3.292, 0.42, 16.057], [3.81, 9.864, 6.084], [0.378, 7.147, 9.839], [6.587, 0.107, 10.709], [6.54, 6.454, 11.548], [9.204, 0.486, 11.199], [7.202, 4.192, 7.495], [10.064, 4.243, 6.106], [7.92, 2.906, 11.906], [3.008, 6.51, 13.402], [5.148, 2.332, 8.847], [7.341, 6.294, 5.896], [0.371, 0.977, 8.711], [5.391, 9.65, 11.195], [2.069, 0.331, 10.449], [2.702, 7.331, 5.572], [9.688, 4.899, 7.558], [8.979, 2.593, 8.531], [5.714, 4.137, 5.479], [10.078, 6.624, 12.307], [2.148, 5.625, 14.448], [8.085, 4.61, 9.893], [9.943, 1.676, 7.58], [4.178, 5.65, 12.622], [5.21, 1.019, 7.861], [4.232, 0.069, 11.8], [10.027, 0.842, 23.713], [10.308, 7.074, 19.43], [9.994, 4.353, 20.013], [1.277, 3.235, 21.697], [3.03, 4.652, 22.178], [1.277, 1.99, 23.285], [8.283, 7.234, 23.288], [8.149, 4.42, 15.54], [6.529, 4.653, 22.178], [8.196, 3.136, 19.621], [9.685, 0.596, 13.808], [8.277, 8.199, 16.096], [6.983, 6.262, 16.116], [3.005, 0.146, 18.01], [6.007, 4.075, 15.193], [8.289, 8.484, 21.706], [4.727, 9.5, 18.045], [1.279, 5.763, 21.898], [10.03, 9.898, 22.191], [1.281, 8.484, 21.705], [1.243, 3.166, 19.513], [8.647, 5.118, 13.807], [10.033, 8.53, 23.668], [3.029, 8.532, 23.661], [8.278, 1.987, 23.283], [3.027, 3.285, 23.653], [4.305, 1.563, 18.62], [6.524, 5.815, 18.194], [10.028, 3.283, 23.658], [4.778, 0.514, 21.894], [2.981, 7.099, 19.615], [8.195, 9.842, 18.029], [8.409, 7.172, 17.883], [1.313, 9.372, 17.97], [10.214, 0.247, 18.038], [1.413, 8.255, 19.666], [4.78, 5.767, 21.89], [8.338, 2.582, 15.217], [6.526, 3.284, 23.649], [3.041, 3.945, 20.014], [3.027, 9.9, 22.187], [4.683, 8.135, 19.533], [3.034, 6.09, 23.707], [1.184, 2.898, 14.447], [8.281, 0.51, 21.899], [6.5, 4.498, 20.03], [10.013, 9.663, 19.992], [6.392, 8.871, 15.75], [3.028, 0.844, 23.709], [9.991, 5.016, 16.256], [1.276, 0.512, 21.9], [4.776, 3.24, 21.695], [6.528, 9.901, 22.187], [1.545, 1.356, 18.816], [6.53, 6.09, 23.706], [3.053, 9.661, 20.041], [8.284, 3.235, 21.697], [8.281, 5.763, 21.895], [8.263, 8.473, 19.574], [4.874, 3.174, 19.566], [4.777, 1.99, 23.279], [4.782, 7.236, 23.285], [10.029, 6.088, 23.711], [10.03, 4.65, 22.183], [6.556, 9.644, 20.058], [1.28, 7.235, 23.289], [9.597, 1.938, 18.972], [6.531, 8.532, 23.658], [1.188, 4.463, 18.004], [4.78, 8.489, 21.703], [6.526, 0.844, 23.707], [9.96, 5.502, 18.219], [6.567, 7.153, 19.701], [0.432, 1.232, 16.373], [2.536, 1.668, 14.608], [2.41, 1.719, 12.466], [3.851, 7.546, 14.359], [5.427, 0.05, 14.914], [0.446, 0.318, 12.156], [5.288, 4.068, 17.768], [9.722, 9.676, 16.063], [5.198, 7.259, 15.75], [6.0, 1.329, 16.504], [7.888, 7.624, 13.499], [6.257, 0.333, 18.356], [1.398, 4.391, 15.717], [8.167, 4.427, 17.992], [0.532, 9.006, 11.755], [3.072, 3.144, 16.108], [8.078, 1.734, 13.433], [4.993, 2.91, 16.091], [4.914, 6.895, 17.717], [4.444, 1.931, 14.359], [1.444, 0.022, 14.289]]}, "structure_after_r2SCAN": {"cell_angstrom": [10.5, 10.5, 29.0], "elements": "O O O Si O O Si O O Si Si Si O O Si Si O Si O Si O Si Si Si O O Si O Si O O O Si Si O O Si O O Si O O Si O O O O O O O O O O Si O Si Si O O Si O O O O O O O O Si O O O O O O O Hf Hf Hf Hf Hf Hf O Hf O Hf O O O O Hf O Hf O O O Hf O O Hf O O O O O O Hf Hf O O O O Hf Hf O O O O O O O O O O Hf O O O O O Hf Hf Hf Hf O Hf O Hf O O O O O Hf O O Nb O O Sc Sc O O Sc O O Sc Sc O O O Sc Nb O O O", "tags": "1001000010000011101111011111001000101000010000101111001100011000011101012112222121111112122211222211221111112121212121112122212122112222121212211111111111111111111111", "positions_angstrom": [[6.686, 0.423, 13.542], [1.394, 6.51, 7.544], [8.62, 4.161, 5.287], [0.679, 7.438, 11.364], [8.257, 10.079, 8.826], [5.277, 7.773, 5.759], [3.845, 8.242, 6.326], [9.301, 0.424, 6.725], [4.952, 8.601, 10.05], [4.896, 7.31, 9.037], [1.675, 0.043, 8.912], [8.517, 4.153, 8.415], [9.757, 8.275, 7.458], [2.667, 0.768, 7.875], [8.084, 10.128, 10.424], [7.123, 3.548, 10.699], [6.656, 1.65, 19.221], [6.628, 7.547, 6.612], [4.503, 6.048, 9.936], [3.284, 1.19, 11.173], [4.027, 2.078, 10.062], [7.141, 7.844, 12.108], [4.367, 3.67, 6.33], [5.196, 5.617, 11.365], [8.063, 8.586, 11.017], [9.741, 7.116, 14.978], [9.229, 6.531, 13.568], [2.124, 7.082, 12.058], [2.022, 5.938, 6.162], [6.277, 7.185, 8.179], [5.701, 4.122, 11.245], [3.202, 4.806, 6.195], [3.911, 0.792, 6.865], [8.727, 9.536, 7.376], [6.566, 2.531, 9.542], [3.847, 7.892, 7.93], [0.108, -0.005, 14.932], [3.892, 2.138, 5.907], [4.679, 3.568, 7.919], [0.535, 7.675, 8.265], [0.061, 2.708, 6.456], [5.831, 8.737, 12.484], [7.195, 4.681, 5.957], [7.486, 8.92, 6.545], [1.434, 8.998, 8.508], [0.747, 5.16, 5.445], [3.35, 0.22, 15.812], [3.81, 9.864, 6.084], [0.373, 7.074, 9.792], [6.544, 0.107, 10.675], [6.566, 6.475, 11.529], [9.124, 0.559, 11.2], [7.202, 4.192, 7.495], [10.064, 4.243, 6.106], [7.932, 2.951, 11.888], [3.007, 6.582, 13.347], [5.148, 2.332, 8.847], [7.341, 6.294, 5.896], [0.371, 0.977, 8.711], [5.38, 9.637, 11.195], [2.119, 0.282, 10.43], [2.702, 7.331, 5.572], [9.688, 4.899, 7.558], [8.979, 2.593, 8.531], [5.714, 4.137, 5.479], [10.106, 6.61, 12.248], [2.222, 5.63, 14.39], [8.073, 4.634, 9.88], [9.943, 1.676, 7.58], [4.22, 5.74, 12.622], [5.21, 1.019, 7.861], [4.222, 0.046, 11.829], [10.03, 0.553, 23.446], [10.317, 6.803, 19.206], [9.986, 4.062, 19.752], [1.281, 2.946, 21.431], [3.034, 4.364, 21.912], [1.281, 1.701, 23.018], [8.287, 6.946, 23.022], [8.155, 4.214, 15.309], [6.533, 4.365, 21.911], [8.185, 2.862, 19.336], [9.691, 0.331, 13.674], [8.233, 8.037, 15.93], [6.91, 6.099, 15.902], [2.993, -0.105, 17.731], [6.059, 3.82, 14.987], [8.292, 8.195, 21.439], [4.69, 9.215, 17.776], [1.283, 5.474, 21.631], [10.034, 9.61, 21.924], [1.285, 8.196, 21.438], [1.257, 2.919, 19.251], [8.602, 5.071, 13.631], [10.037, 8.242, 23.401], [3.032, 8.244, 23.394], [8.282, 1.699, 23.016], [3.031, 2.996, 23.387], [4.3, 1.288, 18.356], [6.498, 5.553, 17.94], [10.032, 2.995, 23.392], [4.782, 0.226, 21.628], [2.978, 6.816, 19.398], [8.169, 9.504, 17.739], [8.392, 6.882, 17.674], [1.342, 9.088, 17.717], [10.244, -0.026, 17.808], [1.426, 7.976, 19.405], [4.784, 5.478, 21.623], [8.473, 2.413, 14.958], [6.53, 2.995, 23.382], [3.048, 3.671, 19.759], [3.031, 9.612, 21.921], [4.67, 7.869, 19.287], [3.037, 5.801, 23.44], [1.131, 2.802, 14.32], [8.285, 0.222, 21.632], [6.515, 4.217, 19.78], [10.004, 9.409, 19.716], [6.355, 8.734, 15.571], [3.032, 0.556, 23.443], [10.008, 4.828, 16.028], [1.28, 0.224, 21.634], [4.78, 2.952, 21.428], [6.532, 9.613, 21.92], [1.53, 1.08, 18.62], [6.534, 5.802, 23.439], [3.059, 9.386, 19.791], [8.288, 2.946, 21.43], [8.285, 5.475, 21.628], [8.24, 8.186, 19.319], [4.885, 2.892, 19.294], [4.781, 1.702, 23.012], [4.786, 6.948, 23.018], [10.033, 5.8, 23.444], [10.034, 4.361, 21.916], [6.548, 9.374, 19.789], [1.284, 6.947, 23.023], [9.558, 1.68, 18.613], [6.535, 8.244, 23.392], [1.194, 4.237, 17.77], [4.784, 8.2, 21.436], [6.53, 0.555, 23.441], [9.936, 5.252, 17.976], [6.552, 6.879, 19.466], [0.647, 0.944, 16.147], [2.479, 1.558, 14.482], [2.363, 1.728, 12.38], [3.8, 7.686, 14.269], [5.327, -0.228, 14.536], [0.467, 0.286, 12.037], [5.284, 3.819, 17.54], [9.752, 9.496, 15.897], [5.151, 7.152, 15.613], [5.995, 1.072, 16.238], [7.943, 7.615, 13.492], [6.232, 0.052, 18.039], [1.442, 4.287, 15.563], [8.151, 4.163, 17.712], [0.464, 9.0, 11.539], [3.076, 2.954, 15.943], [8.159, 1.548, 13.183], [5.016, 2.644, 15.834], [4.863, 6.619, 17.526], [4.382, 1.785, 14.134], [1.492, -0.147, 14.023]]}, "run_times": ["melt and quench of 2 cells with the learned potential PET-MAD, 64 runs (166 atoms): 2,977 to 4,756 s each on 4 vCPUs (AMD EPYC, Intel Xeon).", "r²SCAN relaxation, 128 runs (166 atoms): 106 to 1,069 s each on 16 vCPUs (AMD EPYC, Intel Xeon).", "HSE06 single point, 4 runs (166 atoms): 467 to 502 s each on 16 vCPUs (AMD EPYC)."]}